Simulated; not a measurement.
{"formula": "Sc6ZnGa3", "space_group": "P2_1/m", "property": "Bader charges", "method": {"name": "r²SCAN, with Bader's analysis of the density", "program": "our DFT code", "known_error": "In our tests on over 100 crystals, our DFT code's and VASP's mean charges of an element differed by 0.01 e in the median, and by about 0.3 e at most, in perchlorates, where our DFT code's match a calculation with all the electrons."}, "notes": ["Sites are numbered by element in the order of the structure's list, and are given only where an element's atoms differ by 0.05 e or more.", "A Bader charge is not an oxidation state: in a salt it's usually smaller, and in an alloy it also counts how the atoms share the space.", "Our own script averages the atoms' charges, and gives any maximum of the density on a bond between two like atoms of a non-metal or metalloid to those atoms.", "Electrons between the atoms, as in an electride, count as an atom's unless the density has a maximum there."], "caution": "The crystal's structure or ground state is in some doubt; see the notes after the results.", "values": {"mean_charges_e": {"Sc": 1.27, "Zn": -2.0, "Ga": -1.86}, "charges_of_unlike_sites_e": {"Sc1": 1.33, "Sc2": 1.36, "Sc3": 1.06, "Sc4": 1.2, "Sc5": 1.32, "Sc6": 1.31, "Ga1": -1.7, "Ga2": -2.22, "Ga3": -1.67}, "mean_basin_volumes_Å3": {"Sc": 13.5, "Zn": 29.1, "Ga": 29.2}}, "structure": {"cell": {"a": 8.348, "b": 4.761, "c": 10.453, "beta": 108.14}, "sites": [["Sc", "2e", 0.0352, 0.25, 0.41], ["Sc", "2e", 0.255, 0.25, 0.9978], ["Sc", "2e", 0.3644, 0.25, 0.3305], ["Sc", "2e", 0.3966, 0.25, 0.621], ["Sc", "2e", 0.6578, 0.25, 0.1896], ["Sc", "2e", 0.8447, 0.25, 0.8262], ["Zn", "2e", 0.5475, 0.25, 0.8935], ["Ga", "2e", 0.1258, 0.25, 0.715], ["Ga", "2e", 0.7199, 0.25, 0.5312], ["Ga", "2e", 0.9705, 0.25, 0.1158]], "relaxed_in": "r²SCAN", "starting_structure": "a calculated one from the Alexandria database"}, "ground_state": {"method": "r²SCAN", "program": "our DFT code", "energy_above_hull_meV_per_atom": 86, "magnetic_order": "antiferromagnetic", "kind_of_order_is_decided_in_this_method": false}, "notes_on_the_results": {"notes": ["The remaining notes are on the crystal's structure and ground state.", "The magnetic order is undecided, since the lowest states are too close to rank with confidence. DFT often gives a metal weak moments that the real one lacks, so this one's may not be real."]}, "run_times": {"this_property": ["Our DFT code, r²SCAN single point with Bader charges (40 atoms, 120 k-points, spin-polarised): 5.3 min on 16 vCPUs (Intel Xeon)."]}}